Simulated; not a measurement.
{"formula": "ScAl7N8", "space_group": "Cm", "property": "Seebeck coefficient against doping and temperature", "of": {"carriers": "holes"}, "method": {"name": "Boltzmann equation at a constant relaxation time, on r²SCAN's bands with spin–orbit coupling", "program": "The DFT code and BoltzTraP2 26.3.1"}, "notes": ["BoltzTraP2 interpolated the bands from 208 k-points that symmetry leaves distinct, and misses further points near the edges by about 2 meV.", "Each mass is that of one parabolic band with as many holes and the same conductivity or Seebeck coefficient.", "The values without an axis are for grains of all orientations side by side. In so low a symmetry the axes are the conductivity's principal ones, which are found anew at each doping and temperature.", "While one sign of carrier conducts, the coefficient depends on how the relaxation time changes with energy, and not on its length. The second set of values has scattering in proportion to the density of states, which in doped crystals missed measurements by more, nearly always falling short, and sometimes had the wrong sign.", "Doping only moves the Fermi level in the static crystal's bands, which is crude at 10²¹ per cm³. Phonon drag and polarons are left out, and whether the crystal can be so doped or so heated isn't calculated.", "The remaining notes are on the crystal's structure and ground state.", "The gap in r²SCAN is typically 20 to 30% too narrow, by our tests."], "caution": "Some of these results are doubtful; see the notes after them.", "structure": {"cell": {"a": 10.037, "b": 6.321, "c": 7.426, "beta": 132.42}, "sites": [["Sc", "2a", 0, 0, 0], ["Al", "2a", 0.0914, 0, 0.6677], ["Al", "2a", 0.5068, 0, 0.0055], ["Al", "2a", 0.5827, 0, 0.6645], ["Al", "4b", 0.2544, 0.253, 0.5017], ["Al", "4b", 0.3413, 0.2476, 0.1728], ["N", "2a", 0.2063, 0, 1.0004], ["N", "2a", 0.2828, 0, 0.6683], ["N", "2a", 0.7004, 0, 0.0034], ["N", "2a", 0.762, 0, 0.6476], ["N", "4b", 0.0329, 0.2643, 0.1804], ["N", "4b", 0.4455, 0.2523, 0.5033]], "relaxed_in": "r²SCAN", "starting_structure": "an ordered model of a disordered alloy, made by putting other elements into a structure from the Materials Project or the Crystallography Open Database and relaxing it with the learned potential PET-OMat"}, "values": {"net_doping_per_cm3": [1e+18, 1e+19, 1e+20, 1e+21], "seebeck_coefficient_microvolt_per_K": {"300 K": [734, 536, 340, 153], "600 K": [807, 609, 411, 214], "900 K": [847, 649, 451, 253]}, "seebeck_coefficient_with_scattering_by_density_of_states_microvolt_per_K": {"300 K": [660, 462, 266, 93], "600 K": [762, 563, 366, 174], "900 K": [818, 620, 422, 227]}, "seebeck_coefficient_by_axis_microvolt_per_K": {"best conducting": {"300 K": [710, 512, 315, 127], "600 K": [784, 585, 387, 190], "900 K": [829, 630, 432, 236]}, "second": {"300 K": [760, 562, 364, 168], "600 K": [845, 647, 449, 249], "900 K": [870, 672, 474, 274]}, "third": {"300 K": [800, 602, 404, 211], "600 K": [821, 623, 424, 227], "900 K": [856, 658, 460, 262]}}, "conductivity_over_relaxation_time_1e18_per_ohm_m_s": {"300 K": [0.0086, 0.085, 0.83, 6.8], "600 K": [0.0047, 0.047, 0.46, 4.2], "900 K": [0.0033, 0.033, 0.33, 3.1]}, "conductivity_over_relaxation_time_by_axis_1e18_per_ohm_m_s": {"best conducting": {"300 K": [0.016, 0.16, 1.6, 12], "600 K": [0.0074, 0.073, 0.72, 6.3], "900 K": [0.0046, 0.046, 0.46, 4.2]}, "second": {"300 K": [0.0053, 0.053, 0.52, 4.7], "600 K": [0.0034, 0.034, 0.34, 3.3], "900 K": [0.0027, 0.027, 0.27, 2.6]}, "third": {"300 K": [0.004, 0.04, 0.4, 4.1], "600 K": [0.0034, 0.034, 0.33, 3.1], "900 K": [0.0025, 0.025, 0.25, 2.3]}}, "fermi_level_below_the_valence_band_top_eV": {"300 K": [-0.16, -0.11, -0.04, 0.02], "600 K": [-0.39, -0.28, -0.16, -0.03], "900 K": [-0.64, -0.46, -0.28, -0.1]}, "conductivity_mass_in_electron_masses": {"300 K": [3.3, 3.3, 3.4, 4.1], "600 K": [6.0, 6.0, 6.1, 6.7], "900 K": [8.6, 8.6, 8.6, 9.2]}, "seebeck_mass_in_electron_masses": {"300 K": [6.5, 6.5, 6.5, 6.3], "600 K": [5.7, 5.7, 5.7, 5.4], "900 K": [5.2, 5.2, 5.2, 5.0]}, "highest_power_factor_over_relaxation_time_1e10_W_per_m_K2_s": {"300 K": 17, "600 K": 19, "900 K": 20}, "doping_at_that_power_factor_per_cm3": {"300 K": 7e+20, "600 K": 1e+21, "900 K": 1e+21}, "seebeck_coefficient_at_that_power_factor_microvolt_per_K": {"300 K": 183, "600 K": 214, "900 K": 253}, "gap_of_these_bands_eV": 4.64}, "ground_state": {"method": "r²SCAN", "program": "dft", "energy_above_hull_meV_per_atom": 84, "magnetic_order": "none"}, "notes_on_the_results": {"notes": ["The bands have a gap of 4.64 eV, against a gap of 4.65 eV without spin–orbit coupling.", "Within 0.3 eV of their top, the valence bands have maxima at Γ (one valley), at the zone-boundary point k = (0.5, 0.5, 0) (2 valleys, 0.01 eV lower), at the zone-boundary point k = (1, 0, 0) (one valley, 0.10 eV lower), at a point near k = (0.07, 0.33, 0.15) (4 valleys, 0.13 eV lower) and further off at other points. Here k is in the reciprocal axes of the conventional cell. Valleys with a barrier of under 15 meV between them count as one.", "The highest power factor is sought among the dopings of 10¹⁷ to 10²¹ per cm³ that give the coefficient the carriers' own sign, and leave the Fermi level within 0.5 eV of the gap. At 600 and 900 K it is still rising at one of those limits."], "on_the_method": {"known_error": "In our only tests with gaps over 1 eV in r²SCAN, on three oxides and TiCoSb, whose gaps reach 2.2 eV, it fell short of all 14 measured coefficients, typically by a third."}}, "run_times": {"this_property": ["r²SCAN+SOC single point with band energies, 3 runs (16 atoms, 63 k-points): from 21 s (bands at 72 k-points) to 21 s (bands at 76 k-points) on 16 vCPUs (AMD EPYC), summing to 63 s.", "BoltzTraP2, band interpolation and Boltzmann transport (16 atoms, 32 bands, 208 irreducible k-points): 18 s on 4 vCPUs (AMD EPYC).", "BoltzTraP2, band interpolation and search for valleys (16 atoms, 32 bands, 208 irreducible k-points): 6 s on 4 vCPUs (AMD EPYC).", "Together these used 18 vCPU-minutes."]}}